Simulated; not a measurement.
{"title": "Bi dissolved in Hf", "series": ["Bi in elemental metals, on the host's site", "Guests in Hf, on the host's site"], "method": "Plane-wave PAW DFT in our DFT code, in a neutral periodic cell of the ideal crystal, of fixed size, at 0 K, with no zero-point energy or spin–orbit coupling. The learned potential PET-MAD-S 1.6 proposed starting structures, and gives none of the values. r²SCAN relaxed them with quicker settings: a 2×2×2 k-mesh, a smearing of 0.2 eV, coarser grids, larger cores for a host's late metals, and plane waves that fade out around 390 eV. r²SCAN's energies are single points at those structures, on a 5×5×5 mesh (interpolated from a coarser one) with that cutoff at 390 eV and a search for lower electronic and magnetic states, and are extrapolated from a smearing of 0.1 eV to none. PBEsol, RPBE and optB86b-vdW gave single points on the coarse mesh, with spin only where r²SCAN has moments and with those structures stretched to each one's own lattice, and take r²SCAN's correction for the mesh.", "definitions": "A solution energy is that of putting one guest atom in the crystal, and is positive where that costs energy. The guest comes from rhombohedral Bi. A removed host atom joins the host. A relaxation volume is by how much the defect would swell the crystal at a fixed shape (which the bulk modulus also assumes), from the cell's pressure. The strain energy is roughly what that swelling would take off the solution energy, and hasn't been taken off. A route's highest saddle includes the making of any vacancy, and so is its activation energy in equilibrium, along its easiest direction. Routes and sites that aren't listed aren't compared, and may be lower.", "known_errors": "These solution energies haven't been checked against measurements. In metals, solutes' activation energies by vacancies were on average 6% off the measured ones, and their differences 74%. That misses our mark for the differences. In tests, a final mesh 1.6 times as dense moved 9 solution energies by 0.03 eV on average (0.9% of their size, and 0.06 eV at most). Cells of twice the size moved 15 solution energies by 0.05 eV on average (1.4% of their size, and 0.19 eV at most). VASP in our DFT code's place moved 9 solution energies by 0.01 eV on average (0.3% of their size, and 0.03 eV at most).", "host": {"name": "Hf", "structure": "hexagonal close-packed", "space_group": "P6_3/mmc (194)", "r²SCAN lattice constants, Å": [3.199, 3.199, 5.047], "r²SCAN bulk modulus, GPa": 110, "supercell": "96 sites, at least 12.79 Å from their images"}, "sites": {"on the Hf site": {"solution energy, eV": {"r²SCAN": -0.06, "PBEsol": -0.17, "RPBE": 0.09, "optB86b-vdW": -0.04}, "agreement": "r²SCAN, PBEsol, RPBE and optB86b-vdW put it from -0.17 to 0.09 eV, a spread of 433% of r²SCAN's value, and differ on its sign.", "in r²SCAN": {"guest's nearest atoms' distances, Å": {"Hf": [3.16, 3.16, 3.16, 3.16, 3.16, 3.16, 3.2, 3.2, 3.21, 3.21, 3.21, 3.21]}, "guest's moment, μB": 0.0, "relaxation volume, Å³": 1.5, "those distances in the perfect crystal, Å": {"Hf": [3.13, 3.13, 3.13, 3.13, 3.13, 3.13, 3.2, 3.2, 3.2, 3.2, 3.2, 3.2]}, "guest's distance from the site, Å": 0.0, "largest move of a host atom, Å": 0.05, "strain energy of the fixed cell, eV": 0.0, "atoms around the guest (x y z from it, Å)": "Hf -1.61 -0.93 -2.56; Hf -1.60 -0.93 2.56; Hf 0.00 1.85 2.56; Hf 0.01 1.85 -2.56; Hf 1.61 -0.93 2.55; Hf 1.61 -0.93 -2.55; Hf -1.58 -2.79 0.00; Hf 1.63 2.76 0.00; Hf -1.63 2.76 0.00; Hf -3.21 0.03 0.00; Hf 3.21 0.03 0.00; Hf 1.58 -2.79 0.00"}}}, "compared": {"each route's highest saddle over the guest on its lowest site, eV": {"by vacancies": {"r²SCAN": 3.11, "PBEsol": 2.9, "RPBE": 2.73, "optB86b-vdW": 2.81}}}, "run_times": ["r²SCAN relaxation of the perfect supercell, in our DFT code (96 atoms): 105 s on 16 vCPUs (AMD EPYC).", "r²SCAN single points at the full cutoff, on the fine mesh with a search for lower electronic states, and on the coarse mesh, in our DFT code (96 atoms): 1,167 s on 32 vCPUs (AMD EPYC).", "single points in PBEsol, RPBE, optB86b-vdW, in our DFT code (96 atoms): 333 s on 8 vCPUs (AMD EPYC).", "relaxations of a reference crystal or molecule in each functional, in our DFT code, 4 runs (2 to 6 atoms): 8 to 50 s each on 8 vCPUs (AMD EPYC, Intel Xeon 6975P-C).", "a search for single sites' forms with the learned potential PET-MAD-S 1.6, which only proposes structures (96 atoms): 71 s on 4 vCPUs (AMD EPYC).", "r²SCAN relaxations of one site, in our DFT code (96 atoms): 526 s on 8 vCPUs (AMD EPYC 9755).", "r²SCAN single points at the full cutoff, on the fine mesh with a search for lower electronic states, and on the coarse mesh, in our DFT code (96 atoms): 54 s on one H100.", "single points in PBEsol, RPBE, optB86b-vdW, in our DFT code (96 atoms): 13 s on one H100."]}